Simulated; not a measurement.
{"formula": "Ag7Zn5", "space_group": "C2/m", "property": "optical response and colour of a metal", "method": {"name": "r²SCAN", "program": "dft", "known_error": "In our tests on 21 metals, its reflectance near 633 nm missed the measured one by 4 percentage points in the median, but by 19 to 28 in copper, TiN and AuAl₂, and in an earlier test by 38 in VN."}, "notes": ["The spectrum is that of independent particles, without local fields or spin–orbit coupling. The free electrons' damping isn't calculated, but taken as 0.1 eV. The transitions between bands are smeared by 0.1 eV, and their lifetimes, which would smooth peaks and dips, are left out.", "A reflectance is a flat surface's at normal incidence, and the colour is that of its mirror reflection in daylight. They and ε are means over polarisations. The film is free-standing and has that mean ε, and the sunlight is AM1.5G. The sphere is far smaller than the wavelength, and a value for a range is a mean over photon energy.", "r²SCAN puts the filled d bands of Ag too high, so any transitions from them begin too low, in a true metal by some tenths of an eV.", "The lowest plasmon is taken as the first energy at which ε₁ rises through zero with an ε₂ under 2, or under 5 if that zero is sharp."], "values": {"unscreened_plasma_energy_of_free_electrons_eV": 7.42, "least_unscreened_plasma_energy_over_polarisations_eV": 7.04, "polarisation_of_plasmon_and_onset": "none, as they are those of the mean ε", "lowest_plasmon_eV": null, "interband_onset_eV": null, "reflectance_percent": {"450 nm": 71, "550 nm": 74, "633 nm": 81, "650 nm": 83}, "permittivity_at_633_nm": {"ε1": -17, "ε2": 9.1}, "interband_ε2": {"0.5 eV": 130, "0.75 eV": 59, "1 eV": 31, "1.25 eV": 16, "1.5 eV": 9.9, "2 eV": 8.5, "3 eV": 6.5, "5 eV": 3.3}, "plasmonic_quality_−ε1/ε2_at_633_nm": 1.9, "colour_CIELAB": {"L*": 89, "a*": 3, "b*": 3, "C*": 4}, "sunlight_absorbed_by_an_opaque_piece_percent": 17, "daylight_through_a_10_nm_film_percent": 32, "width_of_hyperbolic_range_eV": 0.0, "absorption_of_a_small_sphere_in_water_um2_per_um3": {"400 to 700 nm": 17, "700 to 1350 nm": 1.4}, "mean_interband_ε2_from_800_to_2500_nm": 41}, "structure": {"cell": {"a": 13.953, "b": 2.953, "c": 10.933, "beta": 122.2}, "sites": [["Ag", "2a", 0, 0, 0], ["Ag", "4i", 0.1035, 0, 0.747], ["Ag", "4i", 0.1755, 0, 0.5319], ["Ag", "4i", 0.4227, 0, 0.7346], ["Zn", "2d", 0, 0.5, 0.5], ["Zn", "4i", 0.221, 0, 0.2203], ["Zn", "4i", 0.3371, 0, 0.0134]], "relaxed_in": "r²SCAN", "starting_structure": "a calculated one from the Alexandria database"}, "ground_state": {"method": "r²SCAN", "program": "dft", "energy_above_hull_meV_per_atom": 21, "magnetic_order": "none"}, "notes_on_the_results": {"notes": ["The free electrons' plasma energy is 7.42 eV (7.6 at 13° from c, 7.6 along b and 7.0 at 45° from a). The mean ε₁ first rises through zero at 7.63 eV, but with an ε₂ of 2.1 that is too damped to count as a plasmon. With such a loss a zero counts only if its width is under a fifth of its energy, and this one's width is 7.52 eV. The mean ε has no plasmon up to 22 eV.", "The mean ε₂ of the transitions between bands is already over 1 at 0.3 eV, the lowest energy that is looked at, so no onset is given.", "At 633 nm, depending on the polarisation, the reflectance runs from 78 to 86%, a contrast of 8 points.", "The absorption of a small sphere of it in water has no strong, clear peak between 0.5 and 5 eV, but rises to 139 μm² per μm³ by 5 eV. The sphere's plasmon needs ε₁ near −3.5 and a small ε₂.", "From 7.39 eV to 7.81 eV, ε₁ is negative for one polarisation and positive for another. But to count as hyperbolic it has to be larger in size than ε₂ in both, and no such range is 0.05 eV wide. Within that stretch it comes nearest at 7.60 eV, where ε is −0.14 + 2.1i nearly perpendicular to the bc plane and 0.15 + 2.2i along b."]}, "run_times": {"this_property": ["r²SCAN single point with independent-particle optics (12 atoms, 400 k-points, 157 bands, k·p interpolation between the k-points): 75 s on 16 vCPUs (AMD EPYC)."]}}